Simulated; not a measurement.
{"material": "amorphous SiO₂/largely crystalline HfO₂ with an oxide layer of Ac", "family": "dipole layers between amorphous silica and largely crystalline hafnia", "design": {"dopant": "Ac", "codopant": null, "share": 50}, "added_cations_1e14_per_cm2": {"Ac": 7.26}, "method": "Learned potentials made this structure. NEP89 quenched the two films, and PET-MAD relaxed them, and then, with every mass set to 25 u, melted the middle of the stack at 5000 K, held it at 3200 K for 4.5 ps, cooled it to 1400 K in 9 ps and then to 100 K, and relaxed it. r²SCAN at 500 eV (PAW, Γ point, dipole correction) then relaxed it for up to 12 steps, towards 0.12 eV/Å. Atoms tagged 0 stayed where the potentials put them, and those tagged 2 moved as one body. The undoped stacks' and crystalline oxides' values were calculated beforehand in the DFT code, with the same PAW files. A threshold shift is the vacuum step of a blank, which is the same stack with a layer of HfO₂, less this stack's.", "check_against_measurements": "This method missed its check: for six elements, differences between mean shifts were 0.32 V off, where 0.25 was allowed and predicting no change gives 0.44. That supports a large change's direction, and not its size. The other quantities are unchecked. No measured shift was compared for Ac.", "limits": "There is no silicon channel, gate metal or fixed charge, and the layer was put at the interface by hand. The potentials have no explicit long-range electrostatics. PET-MAD's energies favour large dipoles more than r²SCAN's do, so it probably exaggerates differences between layers. The slab's free faces can set its gap. The melt's height is fixed by an assumed volume for each oxide, which the added thickness mostly repeats.", "note": "This is one small glass. Its step scatters from glass to glass by 0.6 to 1.2 V, depending on the layer, so only the mean of many is a prediction. A state's shares are as the DFT code divides it among the atoms, and another division would give other shares.", "zero_of_the_shifts": "The blank only adds HfO₂ to HfO₂, which should shift nothing, yet its vacuum step lies 0.26 ± 0.05 V from that of the stack with no layer, for an unknown cause. So the zero of these shifts is unsure by about that much, and those from the blank were mostly more negative than the measured ones.", "threshold_shift_of_all_cells_V": {"mean": -0.705, "standard_error": 0.076, "cells": 128, "mean_from_the_stack_with_no_layer": -0.44}, "r2SCAN": {"vacuum_step_hafnia_less_silica_eV": -0.953, "slab_gap_eV": 3.623, "highest_filled_state_shares": {"O": 0.9, "Si": 0.01, "Hf": 0.01, "Ac": 0.08}, "lowest_empty_state_shares": {"O": 0.4, "Si": 0.0, "Hf": 0.6, "Ac": 0.0}, "threshold_shift_V": -0.749, "largest_force_left_eV_per_angstrom": 0.116, "dopants": {"Ac": {"effective_coordination_number": 5.22, "oxygen_bond_angstrom": 2.515, "share_of_its_oxygens_on_Si": 0.52, "share_of_its_oxygens_on_Hf": 0.44}}, "Si_O_Si_bridges": 42, "oxygens_on_one_Si": 12, "O_O_bonds": 0}, "structure_from_the_learned_potentials": {"cell_angstrom": [10.5, 10.5, 30.0], "elements": "O O O O O Si Si Si Si O Si Si O O O O O O O O Si Si O O Si Si O O O O Si O O Si Si O O Si O O Si Si Si Si O Si O O O O O O Si Si O O O Si O O O O O Si O O O O O Si O O Hf O Hf Hf Hf Hf O O O O O O O O O O O Hf O O O O O O O O O O O O O O Hf Hf Hf O O O O O Hf Hf Hf O O O O O Hf Hf Hf Hf Hf Hf O Hf O Hf Hf O O O O O Hf Hf O O Hf O O O O Ac O Ac Ac O O O Ac O O O Ac Ac Ac Ac O O O O", "tags": "01101001111001001110010101100011110000111111101110000111000000000011100122111121112121122122212112121221121221212121121212212222112211112122211211111111111111111111", "positions_angstrom": [[1.5, 6.109, 8.669], [6.571, 0.532, 14.766], [0.979, 8.842, 9.338], [9.453, 1.032, 5.342], [1.206, 10.196, 11.573], [4.208, 8.184, 6.347], [9.647, 2.476, 6.137], [9.04, 6.22, 11.309], [2.814, 0.078, 11.958], [7.026, 5.424, 13.814], [7.279, 4.22, 9.637], [3.072, 6.487, 8.536], [7.533, 4.379, 8.038], [8.239, 2.523, 15.116], [8.498, 3.562, 5.723], [2.8, 2.696, 7.661], [1.813, 1.121, 9.69], [10.113, 5.85, 12.455], [1.716, 5.533, 16.129], [9.347, 2.106, 7.7], [7.524, 4.675, 6.452], [7.976, 1.191, 14.254], [7.769, 8.031, 7.781], [3.678, 6.456, 10.062], [6.704, 9.218, 7.81], [0.384, 7.353, 8.953], [0.511, 3.576, 14.722], [3.265, 4.152, 5.577], [8.193, 6.123, 6.067], [9.105, 8.671, 5.541], [4.129, 2.911, 12.48], [5.707, 2.686, 12.297], [9.694, 0.382, 9.757], [6.848, 1.837, 11.508], [9.963, 10.041, 5.853], [0.976, 9.902, 5.334], [5.645, 8.907, 6.625], [2.952, 1.328, 8.526], [6.147, 0.515, 10.91], [2.989, 10.04, 13.428], [1.031, 4.029, 16.151], [6.614, 6.785, 13.08], [0.759, 10.357, 9.979], [4.708, 5.542, 10.92], [9.893, 7.07, 10.205], [2.338, 2.895, 6.104], [7.965, 1.464, 12.605], [5.319, 6.46, 12.092], [5.831, 4.852, 9.999], [3.351, 7.867, 7.7], [0.69, 3.065, 5.972], [9.98, 10.101, 7.475], [4.397, 5.188, 6.215], [5.056, 10.294, 9.974], [5.844, 9.117, 9.199], [3.783, 4.31, 11.589], [5.934, 4.643, 6.012], [2.359, 10.478, 5.949], [3.961, 5.355, 7.783], [3.424, 9.337, 5.527], [2.252, 0.192, 7.581], [2.692, 1.472, 5.354], [4.458, 0.77, 8.789], [8.807, 7.499, 6.674], [10.143, 7.243, 7.537], [4.354, 6.725, 5.6], [6.242, 7.984, 14.091], [8.394, 4.996, 10.507], [7.35, 2.687, 10.198], [9.003, 0.622, 8.257], [7.481, 0.161, 7.827], [3.793, 9.817, 10.872], [3.986, 5.052, 24.237], [5.136, 3.301, 24.662], [0.249, 10.445, 19.353], [8.063, 5.257, 20.501], [3.398, 4.916, 17.397], [5.437, 10.234, 19.119], [10.386, 3.311, 24.666], [4.127, 6.705, 17.045], [4.448, 8.263, 19.365], [5.046, 3.742, 17.272], [2.694, 3.309, 24.613], [9.677, 4.226, 20.263], [5.456, 5.052, 22.848], [4.304, 1.576, 18.802], [2.063, 6.783, 20.945], [5.455, 8.554, 22.846], [10.382, 10.31, 24.661], [8.004, 8.465, 20.523], [7.94, 10.308, 24.612], [7.982, 8.558, 22.654], [5.457, 1.556, 22.843], [7.011, 3.28, 20.914], [2.691, 10.306, 24.609], [2.306, 3.145, 16.663], [2.866, 0.179, 16.047], [2.735, 1.561, 22.654], [9.571, 1.74, 19.273], [2.733, 8.56, 22.649], [1.023, 8.784, 15.617], [5.133, 10.304, 24.658], [5.131, 6.802, 24.661], [1.617, 3.286, 20.93], [5.596, 3.251, 19.25], [1.321, 10.311, 23.136], [5.72, 6.839, 18.483], [7.984, 5.057, 22.656], [10.382, 6.807, 24.662], [5.387, 9.976, 17.121], [7.939, 6.811, 24.612], [9.25, 10.095, 20.618], [6.575, 3.305, 23.136], [8.029, 1.405, 20.529], [1.324, 3.311, 23.138], [1.533, 8.839, 18.956], [4.037, 10.352, 20.652], [7.986, 1.56, 22.655], [1.547, 10.37, 21.021], [7.943, 3.308, 24.613], [2.983, 1.547, 20.454], [3.984, 8.554, 24.234], [9.234, 8.557, 24.24], [2.886, 4.946, 20.604], [6.57, 6.804, 23.137], [9.237, 5.057, 24.24], [2.69, 6.809, 24.605], [3.989, 1.554, 24.237], [4.384, 5.32, 19.265], [0.413, 3.306, 19.14], [6.572, 10.306, 23.136], [0.205, 8.56, 22.85], [4.18, 3.247, 20.719], [9.333, 7.046, 15.53], [6.803, 6.793, 16.856], [6.735, 6.85, 20.987], [9.238, 1.56, 24.241], [2.814, 8.653, 20.492], [0.207, 1.563, 22.85], [2.735, 5.054, 22.652], [1.32, 6.808, 23.133], [6.904, 4.983, 18.889], [6.743, 10.292, 20.936], [0.205, 5.058, 22.848], [6.767, 1.515, 18.974], [0.67, 0.666, 15.978], [2.004, 7.125, 13.629], [3.474, 8.478, 15.122], [4.605, 1.629, 15.948], [1.548, 1.503, 18.919], [7.929, 7.177, 12.069], [6.949, 8.654, 18.823], [7.976, 4.877, 15.787], [9.881, 9.779, 17.651], [9.113, 6.96, 19.813], [10.313, 3.973, 17.25], [0.244, 7.365, 17.483], [10.376, 8.187, 13.622], [1.724, 4.939, 13.146], [7.382, 9.026, 16.081], [3.658, 3.219, 13.972], [9.152, 0.01, 14.526], [3.24, 1.682, 11.876], [1.88, 4.848, 18.822]]}, "structure_after_r2SCAN": {"cell_angstrom": [10.5, 10.5, 30.0], "elements": "O O O O O Si Si Si Si O Si Si O O O O O O O O Si Si O O Si Si O O O O Si O O Si Si O O Si O O Si Si Si Si O Si O O O O O O Si Si O O O Si O O O O O Si O O O O O Si O O Hf O Hf Hf Hf Hf O O O O O O O O O O O Hf O O O O O O O O O O O O O O Hf Hf Hf O O O O O Hf Hf Hf O O O O O Hf Hf Hf Hf Hf Hf O Hf O Hf Hf O O O O O Hf Hf O O Hf O O O O Ac O Ac Ac O O O Ac O O O Ac Ac Ac Ac O O O O", "tags": "01101001111001001110010101100011110000111111101110000111000000000011100122111121112121122122212112121221121221212121121212212222112211112122211211111111111111111111", "positions_angstrom": [[1.5, 6.109, 8.669], [6.79, 0.458, 14.496], [0.993, 8.857, 9.307], [9.453, 1.032, 5.342], [1.212, 10.241, 11.512], [4.208, 8.184, 6.347], [9.647, 2.476, 6.137], [9.076, 6.214, 11.291], [2.798, 0.178, 11.928], [7.066, 5.435, 13.734], [7.316, 4.237, 9.633], [3.072, 6.487, 8.536], [7.533, 4.379, 8.038], [8.28, 2.549, 14.951], [8.498, 3.562, 5.723], [2.8, 2.696, 7.661], [1.779, 1.155, 9.646], [10.161, 5.851, 12.413], [2.027, 5.478, 15.81], [9.347, 2.106, 7.7], [7.524, 4.675, 6.452], [8.174, 1.209, 14.066], [7.769, 8.031, 7.781], [3.698, 6.475, 10.037], [6.704, 9.218, 7.81], [0.392, 7.36, 8.951], [0.696, 3.445, 14.636], [3.265, 4.152, 5.577], [8.193, 6.123, 6.067], [9.105, 8.671, 5.541], [4.214, 2.923, 12.408], [5.783, 2.658, 12.229], [9.686, 0.381, 9.744], [6.922, 1.833, 11.426], [9.963, 10.041, 5.853], [0.976, 9.902, 5.334], [5.645, 8.907, 6.625], [2.952, 1.328, 8.526], [6.218, 0.495, 10.856], [2.808, 10.274, 13.448], [1.25, 4.029, 16.005], [6.67, 6.797, 13.009], [0.754, 10.373, 9.938], [4.756, 5.581, 10.888], [9.904, 7.1, 10.187], [2.338, 2.895, 6.104], [8.135, 1.532, 12.421], [5.347, 6.51, 12.042], [5.895, 4.925, 9.962], [3.351, 7.867, 7.7], [0.69, 3.065, 5.972], [9.98, 10.101, 7.475], [4.397, 5.188, 6.215], [5.07, 10.294, 9.983], [5.823, 9.105, 9.182], [3.877, 4.312, 11.512], [5.934, 4.643, 6.012], [2.359, 10.478, 5.949], [3.961, 5.355, 7.783], [3.424, 9.337, 5.527], [2.252, 0.192, 7.581], [2.692, 1.472, 5.354], [4.458, 0.77, 8.789], [8.807, 7.499, 6.674], [10.143, 7.243, 7.537], [4.354, 6.725, 5.6], [6.302, 8.024, 13.976], [8.48, 4.964, 10.466], [7.349, 2.68, 10.09], [9.003, 0.622, 8.257], [7.481, 0.161, 7.827], [3.822, 9.852, 10.925], [4.361, 5.11, 24.04], [5.511, 3.358, 24.465], [0.582, 10.493, 19.096], [8.407, 5.305, 20.278], [3.668, 4.932, 17.176], [5.779, 10.279, 18.953], [10.761, 3.368, 24.469], [4.326, 6.748, 16.878], [4.753, 8.322, 19.175], [5.336, 3.797, 17.074], [3.069, 3.366, 24.415], [10.014, 4.264, 20.062], [5.832, 5.11, 22.651], [4.653, 1.631, 18.642], [2.398, 6.839, 20.795], [5.83, 8.611, 22.648], [10.758, 10.367, 24.464], [8.345, 8.511, 20.309], [8.316, 10.366, 24.414], [8.358, 8.615, 22.457], [5.832, 1.613, 22.646], [7.336, 3.34, 20.732], [3.066, 10.363, 24.411], [2.458, 3.136, 16.644], [3.285, 0.104, 16.008], [3.11, 1.618, 22.456], [9.91, 1.814, 19.083], [3.108, 8.617, 22.452], [1.352, 8.726, 15.432], [5.508, 10.362, 24.461], [5.506, 6.86, 24.463], [1.949, 3.358, 20.738], [5.913, 3.316, 19.061], [1.696, 10.368, 22.938], [5.981, 6.886, 18.283], [8.359, 5.114, 22.459], [10.757, 6.864, 24.465], [5.794, 10.064, 16.992], [8.314, 6.868, 24.414], [9.58, 10.139, 20.37], [6.95, 3.362, 22.939], [8.373, 1.468, 20.31], [1.7, 3.368, 22.94], [1.822, 8.852, 18.804], [4.36, 10.4, 20.471], [8.361, 1.617, 22.458], [1.877, 10.425, 20.838], [8.318, 3.366, 24.416], [3.318, 1.598, 20.256], [4.359, 8.611, 24.037], [9.609, 8.615, 24.042], [3.21, 5.009, 20.395], [6.946, 6.862, 22.94], [9.612, 5.114, 24.043], [3.065, 6.867, 24.407], [4.364, 1.612, 24.04], [4.712, 5.345, 19.063], [0.756, 3.355, 18.92], [6.947, 10.363, 22.939], [0.58, 8.617, 22.652], [4.505, 3.313, 20.534], [9.541, 7.112, 15.381], [6.988, 6.848, 16.658], [7.09, 6.892, 20.821], [9.613, 1.617, 24.043], [3.122, 8.711, 20.29], [0.582, 1.621, 22.652], [3.11, 5.112, 22.454], [1.695, 6.866, 22.936], [7.248, 5.02, 18.672], [7.091, 10.352, 20.758], [0.58, 5.116, 22.65], [7.114, 1.589, 18.782], [1.14, 0.676, 15.604], [2.247, 7.146, 13.33], [3.78, 8.443, 14.891], [5.0, 1.612, 15.814], [1.886, 1.555, 18.766], [7.938, 7.178, 11.957], [7.262, 8.678, 18.657], [8.191, 4.882, 15.674], [10.233, 9.857, 17.416], [9.438, 7.004, 19.611], [10.548, 4.187, 17.116], [0.573, 7.37, 17.252], [10.65, 8.262, 13.449], [1.822, 4.94, 13.041], [7.738, 9.044, 15.898], [3.767, 3.211, 13.902], [9.395, 0.095, 14.31], [3.277, 1.753, 11.735], [2.19, 4.952, 18.634]]}, "run_times": ["melt and quench of 2 cells with the learned potential PET-MAD, 64 runs (164 atoms): 2,915 to 5,634 s each on 4 vCPUs (AMD EPYC, Intel Xeon).", "r²SCAN relaxation, 128 runs (164 atoms): 361 to 2,056 s each on 16 vCPUs (AMD EPYC, Intel Xeon).", "HSE06 single point, 4 runs (164 atoms): 862 to 1,192 s each on 16 vCPUs (AMD EPYC)."]}